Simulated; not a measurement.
{"formula": "BaNi3Zn2", "space_group": "P6/mmm", "property": "electric field gradients and quadrupole couplings", "method": {"name": "r²SCAN", "program": "our DFT code", "known_error": "In our tests on 74 crystals, 83 quadrupole couplings of various elements lay typically 10% from the measured ones, and within 25% four times in five, though small ones can be far off."}, "notes": ["The gradients are for atoms at rest. Vzz is the tensor's principal value of largest size. A coupling is the size of eQVzz/h, for the isotope's tabulated quadrupole moment Q (Stone, IAEA, INDC(NDS)-0833, 2021).", "The gradient at Ni is less sure than the known error says. In our repeats of gradients over 0.3 × 10²¹ V/m² that passed our other checks, our DFT code's and VASP's sizes differed by over a quarter at 17 of 48 sites of Ni and 12 of 44 of Ir, against 4% of all others."], "caution": "Some of these results are doubtful; see the notes after them.", "values": {"sites": {"Ba": {"Vzz_1e21_V_per_m2": 13.1, "asymmetry": 0.0, "isotope": "137Ba", "quadrupole_coupling_size_MHz": 74.6, "highest_NQR_line_MHz": 37.3}, "Ni": {"Vzz_1e21_V_per_m2": -2.39, "asymmetry": 0.18, "isotope": "61Ni", "quadrupole_coupling_size_MHz": 9.36, "highest_NQR_line_MHz": 4.71}, "Zn": {"Vzz_1e21_V_per_m2": -7.18, "asymmetry": 0.0, "Vzz_axis": "along c", "isotope": "67Zn", "quadrupole_coupling_size_MHz": 21.2, "highest_NQR_line_MHz": 6.36}}}, "structure": {"cell": {"a": 5.422, "c": 3.816}, "sites": [["Ba", "1a", 0, 0, 0], ["Ni", "3g", 0.5, 0, 0.5], ["Zn", "2c", "1/3", "2/3", 0]], "relaxed_in": "r²SCAN", "starting_structure": "a calculated one from the Alexandria database"}, "ground_state": {"method": "r²SCAN", "program": "our DFT code", "energy_above_hull_meV_per_atom": 70, "magnetic_order": "none"}, "notes_on_the_results": {"notes": ["At Ba and Ni, a coarser mesh of k-points may change the gradient by up to a quarter, or by 0.04 × 10²¹ V/m² where it is small."]}, "run_times": {"this_property": ["Our DFT code, r²SCAN single point with electric field gradients, 2 runs (6 atoms): 22 s (2,448 k-points) and 38 s (4,725 k-points) on 4 vCPUs (AMD EPYC)."]}}